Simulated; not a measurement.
{"formula": "La4FeO8", "space_group": "Cmmm", "property": "refractive index and optical absorption", "method": {"name": "r²SCAN+U by independent particles, moved to HSE06's gap, without excitons, local fields, phonons or spin–orbit coupling", "program": "dft", "known_error": "We have no test on magnets, and in our tests on 54 other crystals with direct gaps over 1.2 eV, it missed the refractive index measured below the gap by 3% on average."}, "notes": ["In a magnet one shift for all transitions is crude, and those within an ion's own shell, which colour many such crystals, are missing. r²SCAN+U misplaces the f levels of La, so the transitions from or to them are unreliable.", "The onsets share the error of HSE06's gap. In our tests on 44 magnetic insulators of 3d metals, HSE06 missed the measured gap, mostly an edge of absorption, by 0.7 eV on average, and was usually too wide.", "The remaining notes are on the crystal's structure and ground state.", "In our tests on oxides, the gap in r²SCAN with a U missed measured ones by 0.5 eV on average, and was about as often too wide as too narrow.", "r²SCAN+U can choose the wrong magnetic order, or give one to a crystal that really has none."], "caution": "Some of these results are doubtful; see the notes after them.", "values": {"refractive_index_at_long_wavelengths": 2.21, "electronic_permittivity": 4.88, "refractive_index_at_589_nm": 2.29, "refractive_index_at_589_nm_by_polarisation": {"along a": 2.31, "along b": 2.27, "along c": 2.3}, "birefringence_at_long_wavelengths": 0.031, "birefringence_at_589_nm": 0.048, "abbe_number": 18, "onset_of_direct_absorption_at_1_per_μm_eV": 3.39, "onset_above_band_gap_eV": 0.04, "onset_of_direct_absorption_at_10_per_μm_eV": 3.69, "direct_absorption_at_589_nm_per_μm": 0, "efficiency_of_an_ideal_solar_cell_0.5_μm_thick_by_direct_absorption_percent": 1.7}, "structure": {"cell": {"a": 5.289, "b": 12.988, "c": 5.312}, "sites": [["La", "4i", 0, 0.3638, 0], ["La", "4j", 0, 0.1373, 0.5], ["Fe", "2a", 0, 0, 0], ["O", "4i", 0, 0.1744, 0], ["O", "4j", 0, 0.3135, 0.5], ["O", "8o", 0.2431, 0, 0.2383]], "relaxed_in": "r²SCAN+U (U = 2.5 eV on Fe)", "starting_structure": "a calculated one from the Alexandria database"}, "ground_state": {"method": "r²SCAN+U", "program": "dft", "energy_above_hull_meV_per_atom": 82, "magnetic_order": "antiferromagnetic"}, "notes_on_the_results": {"notes": ["Every transition is moved up by 0.97 eV, which makes the least direct gap 3.39 eV, as in HSE06. The band gap in HSE06 is 3.35 eV, and without phonons nothing is absorbed between the two.", "The transition across r²SCAN+U's least direct gap is weak: its Kane energy 2|p|²/m is 0.16 eV, as a mean over polarisations (0.24 along a, 0.00 along b and 0.24 along c). That is summed over the 3 transitions within about 0.03 eV of the lowest. The first transition at that point whose mean Kane energy is 1 eV or more lies 2.86 eV higher.", "The polarisations' onsets lie close together: their spread, from where one reaches 1 per μm to where all do, is 0.02 eV.", "Up to 10 eV, the mean ε₂, smoothed by 0.1 eV, has peaks of 2.8 at 4.1 eV, 4.8 at 6.9 eV and 7.3 at 9.5 eV.", "The order of its spins splits polarisations that the given structure makes alike, so the spread of the onsets is unsure, and the birefringence may owe something to that order."]}, "run_times": {"this_property": ["HSE06 single point with band energies (26 atoms, 18 k-points, bands at 5 k-points, spin-polarised): 54 s on 16 vCPUs (AMD EPYC).", "r²SCAN+U single point with independent-particle optics (26 atoms, 150 k-points, 292 bands, k·p interpolation between the k-points, spin-polarised): 3.2 min on 16 vCPUs (AMD EPYC).", "r²SCAN+U single point with independent-particle optics (26 atoms, 150 k-points, 1 k-point for the optics, 144 empty bands, spin-polarised): 52 s on 16 vCPUs (AMD EPYC).", "Together these used 80 vCPU-minutes."]}}